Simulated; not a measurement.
{"series": "Wet etching by NH₃, with 3 further water molecules: Si(NH₂)₃ bound to N", "what_changes": "the group that leaves", "about": "These values are gathered from the members' own records, and the series may have further members that aren't given here. A pair of members is compared in the methods that have both. The methods disagree on it if two put it in opposite orders, each by more than any stated margin, and it's otherwise too close to tell if one is within that margin. Signs are counted likewise. A percentage is null where the mean size is within the margin. Agreement between methods doesn't show that they're right.", "quantities": [{"quantity": "the free-energy barrier at 25 °C, in kJ/mol, as the largest rise from the separate reactants, their complex or an intermediate", "methods_and_checks": ["Each cluster is a free molecule, whose name gives the bond that breaks after a dash, or as atoms 1 and 2 of its SMILES, and one step's rate isn't a film's etch rate. The functionals' values are def2-TZVPD single points by PySCF 2.15.1, in SMD water unless another continuum is named, on B3LYP-D4's structures, which a learned potential proposed, and with B3LYP-D4's vibrations. Any CCSD(T) is Psi4 1.11's DLPNO, with MP2's correction to the basis limit and ωB97M-V's solvation. The separate reactants are the cluster alone, and the etchant with its waters, each at 1 mol/L but for water, which is pure. Every method's barrier is along the path whose top is the lowest found by ωB97M-V, though it may start from a minimum beside that path, and every method's highest free energy is on that same path, which needn't be the lowest by the other methods. These calculations missed their check against measurements. ωB97M-V's barriers are 13 kJ/mol (17%) off on average for molecules in water, and order 49 of 53 clearly different pairs rightly, but its differences are about as far off as the measured ones are large. Against films' etch rates it's 27 kJ/mol (30%) off for Si, Ge and their compounds, and 44 (54%) too low for metals' oxides. It orders only 24 of 35 clear pairs of films rightly, and wrongly makes nitride faster than silica in dilute HF, and Ge slower than Si in H₂O₂."], "members": [{"member": "Si(NH₂)₃–NH₂", "note": "Associative.", "ωB97M-V": 71.8, "PBE0-D3(BJ)": 57.6, "r²SCAN-D4": 52.7, "LC-ωPBE-D3(BJ)": 63.3, "CCSD(T)": 76.3, "ωB97M-V in C-PCM": 87.5}, {"member": "Si(NH₂)₃–NHSiH₃", "note": "Associative.", "ωB97M-V": 109.7, "PBE0-D3(BJ)": 98.1, "r²SCAN-D4": 96.2, "LC-ωPBE-D3(BJ)": 102.3, "ωB97M-V in C-PCM": 127.5}, {"member": "Si(NH₂)₃–N(SiH₃)₂", "note": "Associative.", "ωB97M-V": 117.5, "PBE0-D3(BJ)": 113.6, "r²SCAN-D4": 112.6, "LC-ωPBE-D3(BJ)": 121.9, "ωB97M-V in C-PCM": 131.3}], "agreement": {"margin": 4.0, "all methods": {"on_each_member's_sign": {"agree": 3, "disagree": 0}, "on_each_pair's_order": {"agree": 2, "disagree": 0, "too_close_to_tell": 1}}, "PBE0-D3(BJ) against ωB97M-V": {"on_each_member's_sign": {"agree": 3, "disagree": 0}, "on_each_pair's_order": {"agree": 3, "disagree": 0}, "mean_difference": -9.9, "mean_absolute_difference_as_percent_of_the_mean_size": 9.9, "mean_absolute_difference_in_changes_between_members_as_percent_of_their_mean_size": 22.5}, "r²SCAN-D4 against ωB97M-V": {"on_each_member's_sign": {"agree": 3, "disagree": 0}, "on_each_pair's_order": {"agree": 3, "disagree": 0}, "mean_difference": -12.5, "mean_absolute_difference_as_percent_of_the_mean_size": 12.5, "mean_absolute_difference_in_changes_between_members_as_percent_of_their_mean_size": 31.1}, "LC-ωPBE-D3(BJ) against ωB97M-V": {"on_each_member's_sign": {"agree": 3, "disagree": 0}, "on_each_pair's_order": {"agree": 3, "disagree": 0}, "mean_difference": -3.83, "mean_absolute_difference_as_percent_of_the_mean_size": 6.8, "mean_absolute_difference_in_changes_between_members_as_percent_of_their_mean_size": 28.2}, "ωB97M-V in C-PCM against ωB97M-V": {"on_each_member's_sign": {"agree": 3, "disagree": 0}, "on_each_pair's_order": {"agree": 2, "disagree": 0, "too_close_to_tell": 1}, "mean_difference": 15.8, "mean_absolute_difference_as_percent_of_the_mean_size": 15.8, "mean_absolute_difference_in_changes_between_members_as_percent_of_their_mean_size": 8.8}}}, {"quantity": "the path's highest free energy above the separate reactants at 25 °C, in kJ/mol", "methods_and_checks": ["Each cluster is a free molecule, whose name gives the bond that breaks after a dash, or as atoms 1 and 2 of its SMILES, and one step's rate isn't a film's etch rate. The functionals' values are def2-TZVPD single points by PySCF 2.15.1, in SMD water unless another continuum is named, on B3LYP-D4's structures, which a learned potential proposed, and with B3LYP-D4's vibrations. Any CCSD(T) is Psi4 1.11's DLPNO, with MP2's correction to the basis limit and ωB97M-V's solvation. The separate reactants are the cluster alone, and the etchant with its waters, each at 1 mol/L but for water, which is pure. Every method's barrier is along the path whose top is the lowest found by ωB97M-V, though it may start from a minimum beside that path, and every method's highest free energy is on that same path, which needn't be the lowest by the other methods. These calculations missed their check against measurements. ωB97M-V's barriers are 13 kJ/mol (17%) off on average for molecules in water, and order 49 of 53 clearly different pairs rightly, but its differences are about as far off as the measured ones are large. Against films' etch rates it's 27 kJ/mol (30%) off for Si, Ge and their compounds, and 44 (54%) too low for metals' oxides. It orders only 24 of 35 clear pairs of films rightly, and wrongly makes nitride faster than silica in dilute HF, and Ge slower than Si in H₂O₂."], "members": [{"member": "Si(NH₂)₃–NH₂", "ωB97M-V": 71.8, "PBE0-D3(BJ)": 57.6, "r²SCAN-D4": 52.7, "LC-ωPBE-D3(BJ)": 63.3, "CCSD(T)": 76.3, "ωB97M-V in C-PCM": 87.5}, {"member": "Si(NH₂)₃–NHSiH₃", "ωB97M-V": 109.7, "PBE0-D3(BJ)": 98.1, "r²SCAN-D4": 94.2, "LC-ωPBE-D3(BJ)": 102.3, "ωB97M-V in C-PCM": 127.5}, {"member": "Si(NH₂)₃–N(SiH₃)₂", "ωB97M-V": 117.5, "PBE0-D3(BJ)": 112.4, "r²SCAN-D4": 105.0, "LC-ωPBE-D3(BJ)": 118.8, "ωB97M-V in C-PCM": 131.3}], "agreement": {"margin": 4.0, "all methods": {"on_each_member's_sign": {"agree": 3, "disagree": 0}, "on_each_pair's_order": {"agree": 2, "disagree": 0, "too_close_to_tell": 1}}, "PBE0-D3(BJ) against ωB97M-V": {"on_each_member's_sign": {"agree": 3, "disagree": 0}, "on_each_pair's_order": {"agree": 3, "disagree": 0}, "mean_difference": -10.3, "mean_absolute_difference_as_percent_of_the_mean_size": 10.3, "mean_absolute_difference_in_changes_between_members_as_percent_of_their_mean_size": 19.9}, "r²SCAN-D4 against ωB97M-V": {"on_each_member's_sign": {"agree": 3, "disagree": 0}, "on_each_pair's_order": {"agree": 3, "disagree": 0}, "mean_difference": -15.7, "mean_absolute_difference_as_percent_of_the_mean_size": 15.8, "mean_absolute_difference_in_changes_between_members_as_percent_of_their_mean_size": 14.4}, "LC-ωPBE-D3(BJ) against ωB97M-V": {"on_each_member's_sign": {"agree": 3, "disagree": 0}, "on_each_pair's_order": {"agree": 3, "disagree": 0}, "mean_difference": -4.87, "mean_absolute_difference_as_percent_of_the_mean_size": 5.8, "mean_absolute_difference_in_changes_between_members_as_percent_of_their_mean_size": 21.4}, "ωB97M-V in C-PCM against ωB97M-V": {"on_each_member's_sign": {"agree": 3, "disagree": 0}, "on_each_pair's_order": {"agree": 2, "disagree": 0, "too_close_to_tell": 1}, "mean_difference": 15.8, "mean_absolute_difference_as_percent_of_the_mean_size": 15.8, "mean_absolute_difference_in_changes_between_members_as_percent_of_their_mean_size": 8.8}}}, {"quantity": "the free energy of the whole reaction with the neutral reagent, between separate molecules with no explicit water at 25 °C, in kJ/mol", "methods_and_checks": ["Each cluster is a free molecule, whose name gives the bond that breaks after a dash, or as atoms 1 and 2 of its SMILES, and one step's rate isn't a film's etch rate. The functionals' values are def2-TZVPD single points by PySCF 2.15.1, in SMD water unless another continuum is named, on B3LYP-D4's structures, which a learned potential proposed, and with B3LYP-D4's vibrations. Any CCSD(T) is Psi4 1.11's DLPNO, with MP2's correction to the basis limit and ωB97M-V's solvation. The separate reactants are the cluster alone, and the etchant with its waters, each at 1 mol/L but for water, which is pure.", "Against eight measured equilibria, ωB97M-V's net reactions are 28 kJ/mol (109%) too favourable for the four in which HF replaces a borate's OH, and 6 (47%) off on average for the rest."], "members": [{"member": "Si(NH₂)₃–NHSiH₃", "ωB97M-V": 11.3, "PBE0-D3(BJ)": 12.2, "r²SCAN-D4": 11.6, "LC-ωPBE-D3(BJ)": 12.8, "CCSD(T)": 12.3, "ωB97M-V in C-PCM": 11.4}, {"member": "Si(NH₂)₃–N(SiH₃)₂", "ωB97M-V": 11.4, "PBE0-D3(BJ)": 12.9, "r²SCAN-D4": 10.6, "LC-ωPBE-D3(BJ)": 15.4, "CCSD(T)": 10.7, "ωB97M-V in C-PCM": 11.5}], "agreement": {"margin": 4.0, "all methods": {"on_each_member's_sign": {"agree": 2, "disagree": 0}, "on_each_pair's_order": {"agree": 0, "disagree": 0, "too_close_to_tell": 1}}, "PBE0-D3(BJ) against ωB97M-V": {"on_each_member's_sign": {"agree": 2, "disagree": 0}, "on_each_pair's_order": {"agree": 0, "disagree": 0, "too_close_to_tell": 1}, "mean_difference": 1.2, "mean_absolute_difference_as_percent_of_the_mean_size": 10.6, "mean_absolute_difference_in_changes_between_members_as_percent_of_their_mean_size": null}, "r²SCAN-D4 against ωB97M-V": {"on_each_member's_sign": {"agree": 2, "disagree": 0}, "on_each_pair's_order": {"agree": 0, "disagree": 0, "too_close_to_tell": 1}, "mean_difference": -0.25, "mean_absolute_difference_as_percent_of_the_mean_size": 4.8, "mean_absolute_difference_in_changes_between_members_as_percent_of_their_mean_size": null}, "LC-ωPBE-D3(BJ) against ωB97M-V": {"on_each_member's_sign": {"agree": 2, "disagree": 0}, "on_each_pair's_order": {"agree": 0, "disagree": 0, "too_close_to_tell": 1}, "mean_difference": 2.75, "mean_absolute_difference_as_percent_of_the_mean_size": 24.2, "mean_absolute_difference_in_changes_between_members_as_percent_of_their_mean_size": null}, "CCSD(T) against ωB97M-V": {"on_each_member's_sign": {"agree": 2, "disagree": 0}, "on_each_pair's_order": {"agree": 0, "disagree": 0, "too_close_to_tell": 1}, "mean_difference": 0.15, "mean_absolute_difference_as_percent_of_the_mean_size": 7.5, "mean_absolute_difference_in_changes_between_members_as_percent_of_their_mean_size": null}, "ωB97M-V in C-PCM against ωB97M-V": {"on_each_member's_sign": {"agree": 2, "disagree": 0}, "on_each_pair's_order": {"agree": 0, "disagree": 0, "too_close_to_tell": 1}, "mean_difference": 0.1, "mean_absolute_difference_as_percent_of_the_mean_size": 0.9, "mean_absolute_difference_in_changes_between_members_as_percent_of_their_mean_size": null}}}]}